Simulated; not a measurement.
{"film": "amorphous Al₂SiO₅", "guest": "Au", "method": "Plane-wave PAW DFT in our DFT code, at Γ, in fixed periodic cells with one added atom of the guest. Many starts were proposed by a learned potential, and r²SCAN found every structure here, with a cutoff of 330 eV, coarse grids and a held total spin. Energies are single points at those structures, with a free spin and the program's search for lower electronic states, in r²SCAN, r²SCAN+rVV10 and PBEsol at 570 eV, and in HSE06 and DD-PBE0 at 510 eV. (The cutoffs are smooth, and the program's warnings quote their upper ends, 10% higher.) Another method may prefer another site, spin or path than r²SCAN's. DD-PBE0 is PBE0 with 1/ε∞ of exact exchange, here 0.39. A full shell with a wide gap was tested for a magnetic state only in r²SCAN. There is no spin–orbit coupling, and no thermal or zero-point term. A cell's highest filled and lowest empty Kohn–Sham levels are given where they lie at the guest, shifted for its images, which can put them outside the gap.", "cells": "The film is modelled by 6 periodic cells, with no surface, which were chosen from 8 for a low energy, a wide gap and few dangling bonds. First the learned potential PET-MAD-S 1.6 quenched them from the melt at a median rate of about 70 K/ps, with springs to keep hot anions from pairing. r²SCAN, in an earlier build of our DFT code, then aged each by keeping whichever of over 100 local disturbances lowered it, and r²SCAN+rVV10 relaxed it to zero stress. This record uses 2 of them.", "check_against_measurements": "We found no measured energy of solution or charge level to check these against. Ten ions' bonds in silica, two silicate glasses and As₂Se₃ were a mean of 3.7% from those in X-ray absorption, and mostly too long, which missed our mark of 3%. The measured ions have compensating charges nearby, which these lack, and six are in a glass of another composition.", "known_errors": "Cells scatter by a median 0.14 eV, and in 10 trials another seed's first search moved the stablest energy by a mean of 0.15 eV (each about 6% of a typical one), and at worst by 0.65 eV. In cells four times as large, 9 energies at charge +1 moved by a mean of 0.02 eV (about 1%), 16 at +2 by 0.10 eV (2%), and 10 at higher charges by 0.25 eV (5%), and at worst by 0.53 eV. About a tenth of charged sites have a potential that is centred away from the guest, and can be further off. VASP's r²SCAN, at the same structures, differed from 21 energies of solution by a mean of 0.04 eV (1.5%). A search twice as hard found a site over 0.1 eV lower for 16 of 81 charges, and ended that much higher for 3. Real films have rarer and deeper sites, and other defects, than a few small cells do, and their density may differ.", "film_alone": {"atoms_in_a_cell": {"Al": 28, "O": 70, "Si": 14}, "density_g_per_cm3": 2.85, "r²SCAN_permittivity_at_Γ_as_a_median_of_three_cells": {"static": 6.53, "optical": 2.55}, "gap_at_Γ_eV": {"r²SCAN": 4.64, "r²SCAN+rVV10": 4.55, "PBEsol": 3.92, "HSE06": 5.75, "DD-PBE0": 7.94}}, "definitions": "An energy of solution is that of moving one atom from its own crystal (fcc Au, relaxed in each semilocal method on a dense mesh), or from the vacuum, to the lowest site found in a cell. Any electrons go to or from the middle of that method's gap. A real contact sets another Fermi level, and each eV higher adds the charge × 1 eV, so a negative energy needn't mean that the metal dissolves. A charge is the whole cell's, and needn't be the guest's oxidation state. Its images are corrected by Kumagai and Oba's scheme. Charges from −1 to +3 were tried. A learned potential relaxed over 100 starts in a cell, in its voids and its bonds, and at each charge r²SCAN relaxed the lowest few and some others. In cell 1 r²SCAN also started from low sites found there for Ir, Zn and Co. In cell 2 r²SCAN also started from low sites found there for Co, Zn and Ni. The guest replaces no atom, so a slow reaction with the film could end lower. A charge has values only if r²SCAN leaves no loose electron, hole or spin in the film in at least half of the cells, though the film's own bonds may take up or give a pair of electrons. A level under 0 or over the gap lies in a band. Two of the film's atoms count as bonded up to 0.33 Å over their covalent radii's sum, unless both are Si, Ge, B or P and they share two or more N, O or C neighbours. A bond is listed as broken or made only if their distance also changes by over 0.5 Å, and a metal's contacts with metals, Si or Ge aren't listed.", "stablest_charge_at_mid-gap": {"r²SCAN": "+1", "r²SCAN+rVV10": "+1", "PBEsol": "+1", "HSE06": "+1", "DD-PBE0": "+1"}, "its_mean_energy_of_solution_eV": {"from_its_crystal": {"r²SCAN": 2.04, "r²SCAN+rVV10": 1.94, "PBEsol": 2.07}, "from_the_free_atom": {"r²SCAN": -1.39, "r²SCAN+rVV10": -1.88, "PBEsol": -1.66, "HSE06": -1.08, "DD-PBE0": -1.33}}, "references'_moments_μB": {"the_free_atom": 1.0}, "mean_charge_levels_over_the_valence_edge_eV": {"r²SCAN": {"+3/+1": -0.29, "+1/−1": 2.51}, "r²SCAN+rVV10": {"+3/+1": -0.27, "+1/−1": 2.51}, "PBEsol": {"+3/+1": -0.38, "+1/−1": 2.16}, "HSE06": {"+3/+1": 0.44, "+1/−1": 3.47}, "DD-PBE0": {"+3/+2": 1.61, "+2/+1": 1.65, "+1/−1": 4.86}}, "methods_agree_on": {"the_stablest_charge": true, "the_sign_from_its_crystal": true, "the_sign_from_the_free_atom": true}, "by_charge": {"−1": {"mean_from_its_crystal_eV": {"r²SCAN": 2.43, "r²SCAN+rVV10": 2.4, "PBEsol": 2.47}, "mean_from_the_free_atom_eV": {"r²SCAN": -1.0, "r²SCAN+rVV10": -1.42, "PBEsol": -1.26, "HSE06": 0.12, "DD-PBE0": 0.45}, "r²SCAN_lowest_sites": {"cell 1": {"from_its_crystal_eV": 2.45, "charge_correction_in_that_eV": 0.19, "film's_bonds_changed": {"broken": {"Al–O": 2, "Si–O": 1}, "made": {"Al–O": 3, "Si–O": 1}}, "neighbours_Å": "Al 2.36, O 2.40, Si 2.56", "guest's_Bader_charge_e": -0.7, "cell's_moment_μB": 0, "highest_filled_level": {"over_the_film's_valence_edge_eV": 1.16, "share_on_the_guest": 0.41}, "atoms_within_3.6_Å_of_the_guest_xyz": "Al 1.66 0.83 -1.46; O -1.33 -1.89 -0.62; Si 1.42 1.48 1.53; O 0.57 0.68 2.64; O 2.79 0.69 0.99; O 0.54 2.80 1.05; Al -0.17 -3.17 -0.40; O 0.67 1.79 -2.60; O -2.17 2.35 0.67; O 2.39 -0.58 -2.21; Si -2.07 -1.58 -2.04; O -1.42 -0.96 2.96; O 1.15 -2.91 -1.41; O 2.05 -1.59 2.30; O -1.17 -0.87 -3.16; Si -0.87 3.38 0.56"}, "cell 2": {"from_its_crystal_eV": 2.4, "charge_correction_in_that_eV": 0.27, "film's_bonds_changed": {"broken": {"Al–O": 1}}, "neighbours_Å": "Al 2.49, Al 2.52, O 2.55, Al 2.71", "guest's_Bader_charge_e": -0.81, "cell's_moment_μB": 0, "highest_filled_level": {"over_the_film's_valence_edge_eV": 1.99, "share_on_the_guest": 0.38}, "atoms_within_3.6_Å_of_the_guest_xyz": "Al -2.36 -0.50 0.61; Al -0.06 2.46 -0.53; O -1.46 -2.02 0.53; Al -0.05 1.40 2.32; O 1.60 0.83 2.32; O 1.66 2.53 -0.24; O 0.33 -0.07 -3.04; O -0.62 2.74 1.23; O -2.72 1.23 0.73; O -0.68 2.21 -2.16; O 0.88 -2.41 -2.04; Si -0.97 0.92 -3.07; O 2.72 -1.44 1.40; O 2.72 -0.64 -1.95; Al 1.34 -2.57 1.83; Si 1.51 -1.19 -2.85; O -1.41 0.48 3.12; O -2.32 0.16 -2.65; O 0.92 -3.41 0.43"}}}, "0": {"mean_from_its_crystal_eV": {"r²SCAN": 2.76, "r²SCAN+rVV10": 2.68, "PBEsol": 2.78}, "mean_from_the_free_atom_eV": {"r²SCAN": -0.66, "r²SCAN+rVV10": -1.13, "PBEsol": -0.95, "HSE06": 0.14, "DD-PBE0": 0.22}, "r²SCAN_lowest_sites": {"cell 1": {"from_its_crystal_eV": 3.06, "film's_bonds_changed": {"made": {"Al–O": 1}}, "neighbours_Å": "O 2.43, Al 2.53", "guest's_Bader_charge_e": -0.13, "cell's_moment_μB": 1.0, "guest's_Hirshfeld_moment_μB": 0.48, "highest_filled_level": {"over_the_film's_valence_edge_eV": 1.69, "share_on_the_guest": 0.47}, "lowest_empty_level": {"over_the_film's_valence_edge_eV": 2.58, "share_on_the_guest": 0.48}, "atoms_within_3.6_Å_of_the_guest_xyz": "O 1.84 -0.43 -1.53; Al -0.04 1.50 2.04; O 1.09 2.29 -1.23; O -1.17 0.14 2.56; Si 2.15 -1.74 -0.67; O -0.67 -0.95 -2.60; O 0.80 -2.69 -0.62; O -2.55 -1.13 -0.82; O -2.48 1.66 -0.29; O 1.42 2.30 1.44; Si -3.25 0.25 -0.24; Si -1.74 -1.93 -2.01; Si 2.08 2.64 0.04; O 3.01 -1.57 0.66; Al -0.37 2.92 -1.92; O -1.24 2.72 1.85; Al 2.51 1.05 -2.24"}, "cell 2": {"from_its_crystal_eV": 2.47, "film's_bonds_changed": "none", "neighbours_Å": "O 2.25, Al 2.78, Al 2.88", "guest's_Bader_charge_e": -0.16, "cell's_moment_μB": 1.0, "guest's_Hirshfeld_moment_μB": 0.46, "highest_filled_level": {"over_the_film's_valence_edge_eV": 1.79, "share_on_the_guest": 0.44}, "lowest_empty_level": {"over_the_film's_valence_edge_eV": 2.78, "share_on_the_guest": 0.46}, "atoms_within_3.6_Å_of_the_guest_xyz": "O -1.59 -1.58 0.19; Al -2.65 -0.24 0.54; O 1.41 0.94 2.17; Al -0.19 2.71 -0.57; Al -0.18 1.63 2.37; O 1.52 2.55 -0.30; O 0.16 0.02 -3.05; O 0.87 -2.25 -1.97; O 2.56 -1.33 1.36; O -0.70 2.90 1.18; O -2.79 1.48 0.63; O -0.82 2.29 -2.13; Al 1.18 -2.46 1.82; O 2.59 -0.42 -2.00; O 0.48 -3.25 0.47; Si 1.39 -1.04 -2.87; Si -1.12 1.02 -3.06; O -1.56 0.69 3.09; O -0.06 -2.11 2.89; Si 2.69 0.02 2.35; O -2.46 0.28 -2.60"}}}, "+1": {"mean_from_its_crystal_eV": {"r²SCAN": 2.04, "r²SCAN+rVV10": 1.94, "PBEsol": 2.07}, "mean_from_the_free_atom_eV": {"r²SCAN": -1.39, "r²SCAN+rVV10": -1.88, "PBEsol": -1.66, "HSE06": -1.08, "DD-PBE0": -1.33}, "r²SCAN_lowest_sites": {"cell 1": {"from_its_crystal_eV": 2.3, "charge_correction_in_that_eV": 0.25, "film's_bonds_changed": "none", "neighbours_Å": "O 2.01, O 2.03, Al 3.13", "guest's_Bader_charge_e": 0.51, "cell's_moment_μB": 0, "atoms_within_3.6_Å_of_the_guest_xyz": "O 0.25 -0.67 -1.87; O -0.07 0.34 2.00; Al 1.21 -2.13 -1.53; O -2.46 1.30 1.09; O 2.01 1.78 1.54; O 2.12 2.05 -1.01; Al -3.00 -0.31 0.83; O -2.07 -1.38 1.97; Si -0.98 -0.65 2.99; O 2.09 -2.47 0.01; Si 0.95 1.54 2.69; Si -0.73 -0.37 -3.18; O -2.01 0.44 -2.68; O -0.11 -3.12 1.68; O -3.32 -1.05 -0.72"}, "cell 2": {"from_its_crystal_eV": 1.78, "charge_correction_in_that_eV": 0.14, "film's_bonds_changed": {"broken": {"Si–O": 1}, "made": {"Si–O": 1}}, "neighbours_Å": "O 2.03, O 2.09", "guest's_Bader_charge_e": 0.44, "cell's_moment_μB": 0, "highest_filled_level": {"over_the_film's_valence_edge_eV": -0.1, "share_on_the_guest": 0.56}, "atoms_within_3.6_Å_of_the_guest_xyz": "O 0.86 -1.37 -1.22; O -0.67 1.67 1.06; Al 0.92 2.25 1.48; O 1.07 1.60 -2.29; O -2.94 0.14 0.87; O 1.84 2.60 0.03; Al 2.47 -0.88 -1.86; Al -2.40 1.77 1.24; Al 0.15 -1.66 -2.86; O 1.24 1.08 2.92; O -0.74 -0.06 -3.34; O -3.01 -1.11 -1.42; O -0.44 -3.26 1.27; O 1.51 -2.06 2.51"}}}, "+2": {"mean_from_its_crystal_eV": {"r²SCAN": 4.78, "r²SCAN+rVV10": 4.62, "PBEsol": 4.73}, "mean_from_the_free_atom_eV": {"r²SCAN": 1.35, "r²SCAN+rVV10": 0.8, "PBEsol": 1.0, "HSE06": 1.49, "DD-PBE0": 0.99}, "r²SCAN_lowest_sites": {"cell 1": {"from_its_crystal_eV": 4.9, "charge_correction_in_that_eV": 0.81, "film's_bonds_changed": {"broken": {"Al–O": 2}}, "neighbours_Å": "O 2.00, O 2.04, Al 3.11", "guest's_Bader_charge_e": 0.53, "cell's_moment_μB": 1.0, "highest_filled_level": {"over_the_film's_valence_edge_eV": -1.07, "share_on_the_guest": 0.62}, "atoms_within_3.6_Å_of_the_guest_xyz": "O 0.28 -0.67 -1.87; O -0.10 0.36 2.01; Al 1.21 -2.16 -1.64; O -2.45 1.31 1.05; O 2.03 1.75 1.50; Al -2.99 -0.31 0.80; O 2.12 2.08 -1.06; O -2.07 -1.38 1.96; Si -0.98 -0.65 2.98; O 2.07 -2.46 -0.10; Si 0.94 1.56 2.66; Si -0.67 -0.38 -3.20; O -1.96 0.43 -2.73; O -3.28 -1.06 -0.74; O -0.16 -3.15 1.58"}, "cell 2": {"from_its_crystal_eV": 4.66, "charge_correction_in_that_eV": 0.93, "film's_bonds_changed": {"broken": {"Al–O": 4, "Si–O": 1}, "made": {"Al–O": 2, "Si–O": 1}}, "neighbours_Å": "O 2.08, O 2.19, O 2.21, O 2.32", "guest's_Bader_charge_e": 1.02, "cell's_moment_μB": 1.0, "guest's_Hirshfeld_moment_μB": 0.56, "lowest_empty_level": {"over_the_film's_valence_edge_eV": 0.25, "share_on_the_guest": 0.56}, "atoms_within_3.6_Å_of_the_guest_xyz": "O -0.71 1.95 -0.19; O 1.12 -0.05 -1.88; O 0.92 -2.00 0.15; O -1.16 0.73 1.88; O -1.00 -1.52 -1.93; Al 2.45 -1.32 0.73; Si -1.10 2.29 1.38; O 2.96 0.21 0.03; Si 0.31 -1.18 -2.77; O -2.20 -2.03 0.48; Si -2.38 -1.87 -1.12; O -0.50 -1.52 2.98; O 2.24 -0.90 2.42; Si -1.50 -0.29 3.11; Al -1.07 2.96 -1.59; Si 0.39 -3.55 0.06"}}}, "+3": {"mean_from_its_crystal_eV": {"r²SCAN": 7.25, "r²SCAN+rVV10": 7.02, "PBEsol": 6.76}, "mean_from_the_free_atom_eV": {"r²SCAN": 3.82, "r²SCAN+rVV10": 3.2, "PBEsol": 3.03, "HSE06": 3.8, "DD-PBE0": 3.35}, "r²SCAN_lowest_sites": {"cell 1": {"from_its_crystal_eV": 7.1, "charge_correction_in_that_eV": 1.88, "film's_bonds_changed": {"broken": {"Al–O": 2, "Si–O": 1}, "made": {"Al–O": 2, "Si–O": 1}}, "neighbours_Å": "O 1.96, O 1.98, O 2.08, O 2.13", "guest's_Bader_charge_e": 1.28, "cell's_moment_μB": 0, "lowest_empty_level": {"over_the_film's_valence_edge_eV": 0.28, "share_on_the_guest": 0.44}, "atoms_within_3.6_Å_of_the_guest_xyz": "O 0.93 1.48 0.88; O 1.75 -0.78 0.48; O -0.49 -1.78 -0.96; O -1.68 1.18 -0.59; Al 2.75 0.80 0.36; O -0.35 -0.13 2.90; O 0.19 1.77 -2.33; O -1.27 -2.21 1.46; Si -1.22 2.31 -1.75; Al -0.29 -3.12 0.32; O -2.57 0.82 1.84; Si -1.17 -1.86 -2.48; O 2.52 1.84 -1.13; Si -1.41 1.08 2.94; Al -3.29 1.21 0.27; O -1.20 -0.53 -3.30; Al 0.77 2.88 1.94; Si -1.07 -1.65 2.97; Al 2.48 -2.06 1.59"}, "cell 2": {"from_its_crystal_eV": 7.39, "charge_correction_in_that_eV": 1.9, "film's_bonds_changed": {"broken": {"Al–O": 3, "Si–O": 1}, "made": {"Al–O": 3, "Si–O": 1}}, "neighbours_Å": "O 2.08, O 2.19, O 2.20, O 2.39", "guest's_Bader_charge_e": 1.03, "cell's_moment_μB": 2.0, "guest's_Hirshfeld_moment_μB": 0.56, "highest_filled_level": {"over_the_film's_valence_edge_eV": -1.48, "share_on_the_guest": 0.43}, "atoms_within_3.6_Å_of_the_guest_xyz": "O -0.70 1.94 -0.19; O 0.93 -1.97 0.17; O 1.11 -0.03 -1.89; O -1.14 0.78 1.94; O -0.98 -1.54 -1.95; Al 2.46 -1.30 0.74; Si -1.07 2.32 1.39; O 2.97 0.23 0.03; O -2.14 -2.05 0.47; Si 0.33 -1.18 -2.78; Si -2.35 -1.88 -1.12; O 2.27 -0.86 2.43; O -0.46 -1.38 3.19; Si -1.55 -0.24 3.14; Al -1.06 2.94 -1.61; Si 0.41 -3.53 0.07"}}}}, "doubts": ["Some of these results are doubtful; see the notes after them."], "notes_on_the_results": {"doubts": ["At charge +2 in cell 1, in r²SCAN, r²SCAN+rVV10, PBEsol and HSE06, a hole lies in the film, or in a new bond between its anions.", "At charge +2 in cell 1, in DD-PBE0, much of the spin lies in the film, away from the guest.", "At charge +3 in cell 2, in r²SCAN, r²SCAN+rVV10, PBEsol and HSE06, a hole lies in the film, or in a new bond between its anions.", "At charge +3 in cell 2, in DD-PBE0, much of the spin lies in the film, away from the guest.", "At charge +3 in cell 2, the state in HSE06 and DD-PBE0 has a moment of about 0 μB, but the structure was found with 2."]}, "run_times": ["the guest's starting places, by geometry alone, 2 runs: 6 s each on 4 vCPUs (AMD EPYC 9755).", "relaxations with a learned potential, and not DFT, 20 runs (113 atoms): 4 to 18 s each on one shared H100.", "relaxations at each charge, in r²SCAN at the searches' cutoff, in our DFT code, 2 runs (113 atoms): 102 to 115 s each on one H100.", "relaxations at each charge, in r²SCAN at the searches' cutoff, in our DFT code, 10 runs (113 atoms): 144 to 1,442 s each on 4 vCPUs (AMD EPYC 9755).", "single points in r²SCAN, then r²SCAN+rVV10, then PBEsol, with the search for lower states, in our DFT code, 12 runs (112 to 113 atoms): 40 to 398 s each on 8 vCPUs (AMD EPYC, AMD EPYC 9755).", "single points in HSE06, then DD-PBE0, with the search for lower states, in our DFT code, 2 runs (112 atoms): 13 to 15 s each on one H200.", "relaxations of the film with the guest taken out, in r²SCAN at the searches' cutoff, in our DFT code, 4 runs (112 atoms): 106 to 398 s each on 4 vCPUs (AMD EPYC 9755).", "single points in r²SCAN, with the search for lower states, in our DFT code, 2 runs (112 atoms): 40 to 97 s each on 8 vCPUs (AMD EPYC 9755).", "single points in HSE06, then DD-PBE0, with the search for lower states, in our DFT code, 10 runs (113 atoms): 15 to 40 s each on one H100.", "the free atom in r²SCAN, in our DFT code (1 atoms): 26 s on 8 vCPUs (AMD EPYC).", "the free atom in r²SCAN+rVV10, in our DFT code (1 atoms): 33 s on 8 vCPUs (AMD EPYC).", "the free atom in PBEsol, in our DFT code (1 atoms): 16 s on 8 vCPUs (AMD EPYC).", "the free atom in HSE06, in our DFT code (1 atoms): 22 s on 8 vCPUs (AMD EPYC).", "the free atom in DD-PBE0, in our DFT code (1 atoms): 54 s on 8 vCPUs (AMD EPYC 9755).", "the guest's own crystal, relaxed in r²SCAN, in our DFT code (1 atoms): 10 s on 8 vCPUs (AMD EPYC).", "the guest's own crystal, relaxed in r²SCAN+rVV10, in our DFT code (1 atoms): 11 s on 8 vCPUs (AMD EPYC).", "the guest's own crystal, relaxed in PBEsol, in our DFT code (1 atoms): 8 s on 8 vCPUs (AMD EPYC)."]}